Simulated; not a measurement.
{"formula": "YbCrF6", "space_group": "R-3", "property": "a calculation that gave no result", "of": {"calculation": "a fit to the energies of spin orders", "settings": {"transition": "Curie"}}, "method": {"name": "a fit to the energies of spin orders, for the crystal as relaxed in r²SCAN+U (U = 1 eV on Cr)", "program": "The DFT code for the ground state"}, "notes": ["The remaining notes are on the crystal's structure and ground state.", "r²SCAN binds trivalent Yb too weakly, by about 0.6 eV for each Yb atom beyond its usual error, and divalent YbCl₂ by 0.4, in our tests against measurement. It also puts Yb's filled 4f levels too high, which narrows the gap of a compound of divalent Yb or closes it.", "Beside the open 4f shell of trivalent Ce, Eu or Yb, the gap in r²SCAN+U usually opens at the 4f levels, and was 4 to 8 times too narrow in our tests on five oxides.", "r²SCAN+U can choose the wrong magnetic order, or give one to a crystal that really has none."], "caution": "The crystal's structure or ground state is in some doubt; see the notes after the results.", "structure": {"cell": {"a": 5.333, "c": 14.152}, "sites": [["Yb", "3a", 0, 0, 0], ["Cr", "3b", 0, 0, 0.5], ["F", "18f", 0.0222, 0.4011, 0.2451]], "relaxed_in": "r²SCAN+U (U = 1 eV on Cr)", "starting_structure": "a guess, made by putting other elements into another crystal's structure, and relaxing or resizing it with learned potentials"}, "ground_state": {"method": "r²SCAN+U", "program": "dft", "energy_above_hull_meV_per_atom": 26, "magnetic_order": "ferrimagnetic", "kind_of_order_is_decided_in_this_method": false}, "notes_on_the_results": {"notes": ["The calculation in r²SCAN+U (U = 1 eV on Cr) gave no ordering temperature. The couplings were to be fitted to the energies of collinear orders. 14 runs were made, in cells of up to 32 atoms, of which 5 are left out, for moments that changed their sizes or directions. The k-meshes have 40 to 98 points. The order's distortion, which is averaged out of the structure, is left out of these runs too. It lowers the calculated order, so the model can understate that order's stability and its ordering temperature. That leaves too few to fix the couplings, so there are no values. Spins that turn over or change size with their order don't follow a Heisenberg model.", "The remaining notes are on the crystal's structure and ground state.", "The magnetic order is undecided, since the runs disagree on how the lowest states rank.", "In its magnetic order, a distortion strains the crystal by up to 1.1% and shifts atoms by up to 0.02 Å, which is averaged out in the structure that is given."]}, "run_times": {"this_calculation": ["r²SCAN+U single point, 11 runs (spin-polarised): from 2.4 min (16 atoms, 80 k-points) to 94 min (32 atoms, 48 k-points) on 16 vCPUs (Intel Xeon), summing to 3.0 h.", "r²SCAN+U single point, 3 runs (16 atoms, 98 k-points, spin-polarised): 2.4 to 13 min each on 4 vCPUs (Intel Xeon), summing to 19 min.", "r²SCAN+U single point, with its SCF unconverged, 2 runs (16 atoms, 80 k-points, spin-polarised): 2.8 to 4.5 min each on 16 vCPUs (Intel Xeon).", "Together these used 51 vCPU-hours."]}}